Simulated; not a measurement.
{"step": "Ge–H + H on an anion → bare Ge + H₂, in a cell of charge +1", "site": "a dangling bond on Ge, backed by two Ge and one O", "place": "0.4 Å into the Ge from interface 2, the lower (001) face of Ge under HfO₂", "stack": "HfO₂ on Ge(001)", "series": ["H that takes the H off one passivated site (at H105, a dangling bond on Ge, backed by two Ge and one O) in a stack of HfO₂ on Ge(001), by that H", "the step X–H + H on an anion → bare X + H₂, in a cell of charge +1 (X is the site's own atom), at the dangling bonds in a stack of HfO₂ on Ge(001)"], "model": "The clean cell has 215 atoms and is 11.4 × 11.4 Å in the plane. It repeats 15 Å of Ge and 13 Å of amorphous HfO₂, with no vacuum. The cell is a periodic stack of 15 Å of Ge(001), at its own r²SCAN lattice in the plane, and 13 Å of amorphous HfO₂, of about 10.0 g/cm³. The channel's two faces have 24 Ge–O and 4 Ge–H bonds, and 2 Ge–Ge between their own atoms. The film has just enough oxygen to close every shell. The learned potentials NEP89 and PET-MAD melted the film and cooled it over about 160 ps, with restraints that kept the faces' chosen bonds, the layers and a small dipole, and kept it from crystallising. It was chosen from several such quenches for a clean gap and a weak field in the channel, in r²SCAN. r²SCAN made and undid 12 defects in it, to let it settle, and relaxed its atoms and its period. A real interface has many local structures, and this is only one model.", "method": "Plane-wave PAW DFT in our DFT code, with waves that fade out about a cutoff of 510 eV and end at 561, the one k-point (¼, ¼, ¼) and 0.01 eV of Gaussian smearing. A model of springs sketched routes for this step, with its possible partners and the sides from which they meet. A learned potential followed those, and proposed 4 routes. The meta-GGA r²SCAN took a single point at each one's top, and relaxed the ends of each, with all atoms free in a fixed lattice. It ran a climbing-image nudged elastic band of five inner images on 2 of them, and the one with about the lowest top is given, with a preference for the named bonds and for low ends. The screened hybrid HSE06 then relaxed that route's ends and band again. The values in the double range-separated hybrid HISS are single points on HSE06's structures. A charge's periodic images are removed by this study's own solution of Komsa and Pasquarello's model for layered dielectrics. A band edge is the bulk's in the same functional, lined up by the potential in its layer. Every functional's start, top and end were solved with a search for lower electronic states. This is one step at one site of one model, and another mechanism can be lower. The energies have no vibrations, tunnelling or temperature.", "known_errors": "Against 10 measured activation energies of H₂'s reaction with dangling bonds and of the H's loss, with zero-point terms, HSE06 was 0.35 eV off on average (16% of their size). That missed our marks, but beat predicting no change between like cases. The others' mean misses were: HISS 0.36 eV (17%), r²SCAN 0.39 eV (18%). At the Si and Ge of a channel, its barriers counted from H₂ in the gas were on average 0.33 eV too low (21%), and its energies to free an H atom 0.48 eV too high (18%). Some of the measured barriers count from H₂ dissolved in the oxide, which could move that first error by 0.1 eV (6%) either way. Those are all in Si, SiGe, SiC or SiO₂, and no other material's, passivant's or step's energy was checked. This stack's HSE06 barrier for holes from Ge into amorphous HfO₂, as a mean over its interfaces, is 0.86 eV (32%) under the median of 6 laboratories' measurements, which span 0.6 eV. This stack's HSE06 barrier for electrons from Ge into amorphous HfO₂, as a mean over its interfaces, is 1.05 eV (53%) over the median of 3 laboratories' measurements. In 162 cases drawn at random, a wider search from another seed found a top over 0.1 eV lower in r²SCAN for 11, by up to 1.05 eV (65% of its barrier). In 124 cases, VASP's r²SCAN barrier on the same structures differed by 0.01 eV on average (0.9%). A site alone was relaxed once from the clean stack's structure, with no search for lower forms. ", "notes": ["In HSE06 the step between the relaxed ends differs from its name, as Ge3–O209 also forms.", "In HSE06 an atom over 5 Å away moves by over 0.4 Å between the ends, so the energies may include a change in the stack itself.", "In r²SCAN the end lies under 0.03 eV below the top, and so is hardly a minimum.", "The two paths differ in whether O108–Hf199, O110–Hf112, Hf153–O158, Ge3–O209, O97–Hf122, Hf112–O215 and Hf147–H216 change, so some of the functionals' spread may come from that.", "HSE06's end relaxed to another structure than r²SCAN's, with an atom over 0.7 Å away, so their reaction energies and the barriers from there can't be compared."], "conventions": "The reaction energy is the end's less the start's. Each is this route's own local minimum, with the reactants or the products side by side, and their lowest form can lie well under it. Atoms keep their numbers in the clean stack, but for added ones and the site's own H, which follow those, and z runs across the layers. Each near atom is given in one periodic image, so a bond may cross the cell's edge. An IAO charge is an atom's charge in our DFT code's intrinsic atomic orbitals. This thin cell's gap is wider than the bulk's, so it can hold a carrier on atoms that it would leave in a thick layer.", "bonds_in_HSE06": {"broken": ["Ge3–H216", "O108–Hf199", "O110–Hf112", "Hf153–O158", "O168–H217"], "formed": ["Ge3–O209", "O97–Hf122", "Hf112–O215", "H216–H217"]}, "barrier_eV": {"HSE06": 2.32, "HISS": 2.62, "r²SCAN": 3.02}, "reverse_barrier_eV": {"HSE06": 0.21, "HISS": 0.34, "r²SCAN": 0.01}, "reaction_energy_eV": {"HSE06": 2.11, "HISS": 2.28, "r²SCAN": 3.02}, "eV over the neutral dangling bond alone, H₂ in the gas and a hole at the valence edge of Ge": {"start": {"HSE06": -2.16, "HISS": -2.57, "r²SCAN": -1.81}, "top": {"HSE06": 0.15, "HISS": 0.05, "r²SCAN": 1.21}, "end": {"HSE06": -0.05, "HISS": -0.29, "r²SCAN": 1.21}}, "agreement_of_the_functionals": "The hybrids' path and the others' join different structures, so their values can't be compared.", "paths": {"HSE06": {"distance_along_it_angstrom": [0.0, 0.78, 1.57, 2.3, 3.05, 3.75, 4.88], "uncorrected_energy_eV": [0.0, 0.07, 0.27, 0.62, 1.26, 2.37, 2.17], "lengths_angstrom": {"Ge3–O209": [3.48, 3.4, 3.29, 2.99, 2.4, 1.95, 1.88], "Ge3–H216": [1.52, 1.52, 1.52, 1.53, 1.56, 1.94, 2.65], "O97–Hf122": [2.85, 2.7, 2.61, 2.56, 2.54, 2.54, 2.49], "O108–Hf199": [2.27, 2.39, 2.66, 2.86, 3.01, 3.09, 3.23], "O110–Hf112": [2.36, 2.48, 2.88, 3.07, 3.14, 3.16, 3.4], "Hf112–O215": [3.12, 2.93, 2.55, 2.43, 2.36, 2.31, 2.28], "O114–H217": [3.07, 3.12, 3.2, 3.27, 3.28, 3.1, 2.98], "Hf153–O158": [2.31, 2.32, 2.35, 2.51, 2.68, 2.73, 2.94], "O168–H217": [0.96, 0.96, 0.97, 0.97, 0.98, 1.49, 2.08], "H216–H217": [1.65, 1.64, 1.57, 1.45, 1.34, 0.84, 0.75]}}, "r²SCAN": {"distance_along_it_angstrom": [0.0, 0.57, 1.27, 1.96, 2.73, 3.43, 3.77], "uncorrected_energy_eV": [0.0, 0.06, 0.69, 2.56, 2.99, 3.07, 3.07], "lengths_angstrom": {"Ge3–H216": [1.52, 1.52, 1.67, 2.25, 2.92, 3.44, 3.66], "O114–H217": [3.03, 3.07, 3.01, 2.76, 2.63, 2.58, 2.57], "Hf147–H216": [4.05, 3.81, 3.35, 2.97, 2.53, 2.32, 2.29], "O168–H217": [0.97, 0.97, 1.01, 1.67, 1.84, 1.86, 1.87], "H216–H217": [1.65, 1.59, 1.27, 0.81, 0.76, 0.76, 0.76]}}}, "hydrogen's_vibrations_in_r²SCAN": {"moving_atoms_with_all_others_held": ["H216", "H217"], "harmonic_modes_per_cm": {"start": [302, 578, 671, 866, 2173, 3579], "top": ["138i", 481, 678, 826, 960, 4126], "end": [277, 504, 588, 850, 1023, 4142]}, "zero_point_energy_to_add_eV": {"barrier": {"H": -0.068, "D": -0.048}, "reverse_barrier": {"H": -0.019, "D": -0.014}, "reaction_energy": {"H": -0.049, "D": -0.034}}}, "rates": {"about": "Estimates as (kT/h) exp(−barrier/kT), with any zero-point term above, and with no entropy or tunnelling. They are for atoms that already lie as at that end, so the supply of a reactant isn't in them. A barrier under 0.15 eV has none, nor has a path with no top between its ends, or an end that is held or that lies over a dip. The isotope ratio is from the harmonic partition functions of the modes above. An error of 0.1 eV is a factor of 18 at 125 °C, and of 6 at 400 °C.", "forward at 125 °C": {"log10_per_second": {"HSE06": -15.6, "HISS": -19.4, "r²SCAN": -24.4}, "rate_over_that_with_D_for_every_moving_H": 2.0}, "forward at 400 °C": {"log10_per_second": {"HSE06": -3.7, "HISS": -6.0, "r²SCAN": -9.0}, "rate_over_that_with_D_for_every_moving_H": 1.6}, "reverse at 125 °C": {"log10_per_second": {"HSE06": 10.5, "HISS": 8.9}, "rate_over_that_with_D_for_every_moving_H": 1.5}, "reverse at 400 °C": {"log10_per_second": {"HSE06": 11.7, "HISS": 10.7}, "rate_over_that_with_D_for_every_moving_H": 1.4}}, "electrons_in_HSE06": {"gap of Ge, eV": 0.67, "start": {"iao_charges": {"H216": -0.07, "H217": 0.37, "Ge3": 0.54, "O114": -0.79}}, "top": {"iao_charges": {"H216": -0.11, "H217": 0.17, "Ge3": 0.86, "O114": -0.8}}, "end": {"iao_charges": {"H216": -0.01, "H217": 0.02, "Ge3": 0.88, "O114": -0.8}}}, "ends_in_HSE06": {"start": [{"atom": "H216", "bonds_angstrom": {"Ge3": 1.521}}, {"atom": "H217", "bonds_angstrom": {"O168": 0.963}}, {"atom": "Ge3", "bonds_angstrom": {"H216": 1.521, "O100": 1.872, "Ge11": 2.463, "Ge16": 2.484}, "bond_angles_degrees": [95.5, 105.9, 111.0, 111.5, 115.6, 116.5]}, {"atom": "O114", "bonds_angstrom": {"Hf185": 2.04, "Hf147": 2.074, "Hf127": 2.304}, "bond_angles_degrees": [101.8, 102.1, 129.7]}], "end": [{"atom": "H216", "bonds_angstrom": {"H217": 0.748}}, {"atom": "H217", "bonds_angstrom": {"H216": 0.748}}, {"atom": "Ge3", "bonds_angstrom": {"O100": 1.843, "O209": 1.875, "Ge16": 2.499, "Ge11": 2.67}, "bond_angles_degrees": [96.5, 101.6, 102.1, 109.3, 116.0, 132.1]}, {"atom": "O114", "bonds_angstrom": {"Hf147": 2.055, "Hf185": 2.077, "Hf127": 2.28}, "bond_angles_degrees": [101.1, 101.2, 132.5]}]}, "near_atoms_in_HSE06_angstrom": {"start": {"H217": [0.19, -0.29, -0.15], "H216": [-1.21, -0.51, 0.71], "O168": [0.89, -0.81, -0.55], "Ge3": [-1.71, -0.02, 2.05], "O209": [-1.57, -2.74, -0.12], "Hf149": [0.2, -2.77, -0.83], "O161": [1.23, 1.46, -1.95], "Hf182": [2.63, 0.64, -0.73], "O104": [2.1, 1.55, 0.97], "O114": [-2.23, 0.64, -1.8], "O100": [-2.76, 1.36, 1.36], "O213": [-0.93, 2.78, -1.11], "Hf147": [-0.63, 1.49, -2.82], "Ge11": [-0.03, 1.07, 3.49], "Ge2": [1.35, 2.57, 2.14], "O215": [-0.58, -2.68, -2.74], "Hf185": [-2.87, 2.21, -0.66], "O102": [0.32, 3.83, 1.35], "O164": [-0.34, -0.08, -4.11], "Hf112": [-3.26, -3.04, -1.19], "O212": [-4.47, -1.4, -0.79], "Ge16": [-2.92, -1.82, 3.27], "O157": [-3.05, -1.98, -2.88], "Hf127": [-4.21, -0.21, -2.61], "O154": [-4.6, 1.48, -1.38], "O204": [-1.7, 2.81, -3.89], "O108": [-4.09, 3.52, 0.73], "O159": [-3.04, 0.17, -4.33], "O158": [-3.08, -5.01, -1.82], "O110": [-3.99, -4.28, 0.69], "Hf153": [-2.92, 4.79, -3.52], "Hf199": [-4.32, 5.34, -0.6], "Hf122": [-2.89, 4.5, -7.74], "O97": [-3.93, -5.39, -9.96]}, "top, those over 0.1 Å from the start": {"H217": [0.0, 0.0, 0.0], "H216": [-0.58, 0.49, 0.35], "O168": [1.07, -0.83, -0.61], "Ge3": [-1.71, -0.51, 1.57], "O209": [-1.55, -1.88, 0.18], "Hf149": [0.24, -2.56, -0.66], "O161": [1.21, 1.57, -1.93], "O104": [2.23, 1.56, 0.98], "O114": [-2.29, 0.78, -1.93], "O100": [-2.75, 0.97, 1.12], "O213": [-0.99, 2.94, -1.15], "Hf147": [-0.64, 1.63, -2.82], "Ge11": [-0.07, 0.74, 3.29], "Ge2": [1.32, 2.42, 2.17], "O215": [-0.93, -2.62, -2.43], "Hf185": [-2.94, 2.35, -0.73], "O102": [0.31, 3.7, 1.37], "O164": [-0.34, 0.04, -4.1], "Hf112": [-3.0, -2.66, -1.39], "O212": [-4.4, -1.19, -0.9], "Ge16": [-2.91, -2.03, 3.22], "O157": [-3.18, -1.79, -3.12], "Hf127": [-4.26, 0.02, -2.78], "O154": [-4.65, 1.65, -1.52], "O204": [-1.69, 2.97, -3.93], "O108": [-4.06, 3.18, 0.78], "O159": [-3.05, 0.33, -4.46], "O158": [-2.75, -4.63, -1.63], "O110": [-4.11, -4.55, 0.89], "Hf199": [-4.34, 5.81, -0.82], "Hf122": [-2.93, 4.6, -7.87], "O97": [-3.81, -5.4, -9.84]}, "end, those over 0.1 Å from the start": {"H217": [-0.12, 0.51, 0.07], "H216": [-0.44, 1.17, 0.25], "O168": [1.22, -0.89, -0.67], "Ge3": [-1.79, -0.61, 1.68], "O209": [-1.54, -1.75, 0.21], "Hf149": [0.27, -2.51, -0.64], "O161": [1.22, 1.58, -1.94], "O104": [2.3, 1.56, 1.0], "O114": [-2.29, 0.82, -1.96], "O100": [-2.73, 0.88, 1.14], "O213": [-0.99, 2.98, -1.18], "Hf147": [-0.62, 1.66, -2.83], "Ge11": [-0.07, 0.67, 3.26], "Ge2": [1.34, 2.37, 2.18], "O215": [-0.92, -2.55, -2.42], "Hf185": [-2.94, 2.39, -0.76], "O102": [0.31, 3.63, 1.4], "O164": [-0.33, 0.07, -4.12], "Hf112": [-2.96, -2.56, -1.4], "O212": [-4.4, -1.13, -0.92], "Ge16": [-2.96, -2.13, 3.29], "O157": [-3.17, -1.74, -3.15], "Hf127": [-4.26, 0.06, -2.81], "O154": [-4.65, 1.7, -1.55], "O204": [-1.67, 3.0, -3.96], "O108": [-4.03, 3.1, 0.79], "O159": [-3.04, 0.37, -4.49], "O158": [-2.67, -4.52, -1.49], "O110": [-4.21, -4.68, 0.95], "Hf153": [-2.85, 4.8, -3.61], "Hf199": [-4.32, 5.87, -0.85], "Hf122": [-2.93, 4.62, -7.9], "O97": [-3.79, -5.4, -9.82]}}, "other_routes_in_r²SCAN": ["Its top lies 2.48 eV under the given one's, and in it O209–H216 also forms and H216–H217 doesn't change as named."], "run_times": ["r²SCAN relaxation in our DFT code (215 atoms): 202 s on 16 vCPUs (AMD EPYC).", "r²SCAN single point with a search for lower states in our DFT code, 5 runs (214 to 216 atoms): 225 to 1,824 s each on 32 vCPUs (AMD EPYC, Intel Xeon).", "sketches of the reaction's routes from a model of springs: 4 s on 2 vCPUs (AMD EPYC).", "searches for saddles and their ends with a learned potential, and not DFT (216 atoms): 60 s on one shared H100.", "r²SCAN single point in our DFT code, 4 runs (216 atoms): 77 to 139 s each on 16 vCPUs (AMD EPYC, Intel Xeon).", "r²SCAN relaxation of a reaction's end in our DFT code, 9 runs (214 to 216 atoms): 135 to 378 s each on 16 vCPUs (AMD EPYC, Intel Xeon).", "r²SCAN elastic band in our DFT code, 2 runs (216 atoms): 1,008 to 2,369 s each on 32 vCPUs (AMD EPYC, Intel Xeon).", "HSE06 relaxation in our DFT code (215 atoms): 27 s on one H200.", "HSE06 single point with a search for lower states in our DFT code, 2 runs (214 to 215 atoms): 54 to 64 s each on one H200.", "HSE06 relaxation of a reaction's end in our DFT code, 2 runs (216 atoms): 829 to 1,803 s each on 32 vCPUs (AMD EPYC 9755).", "HSE06 elastic band in our DFT code (216 atoms): 204 s on one H100.", "HSE06 single point with a search for lower states in our DFT code, 3 runs (216 atoms): 67 to 68 s each on one H100.", "HSE06 relaxation of a reaction's end in our DFT code (214 atoms): 33 s on one H200.", "HISS single point with a search for lower states in our DFT code, 3 runs (216 atoms): 85 to 86 s each on one H100.", "HISS single point with a search for lower states in our DFT code, 2 runs (214 to 215 atoms): 70 to 97 s each on one H200.", "r²SCAN displacements of hydrogen in our DFT code, 3 runs (216 atoms): 603 to 1,153 s each on 16 vCPUs (AMD EPYC, AMD EPYC 9R45, Intel Xeon)."]}